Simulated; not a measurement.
{"formula": "LiAlSi4O10", "space_group": "P2/c", "property": "Bader charges", "method": {"name": "r²SCAN, with Bader's analysis of the density", "program": "our DFT code", "known_error": "In our tests on over 100 crystals, our DFT code's and VASP's mean charges of an element differed by 0.01 e in the median, and by about 0.3 e at most, in perchlorates, where our DFT code's match a calculation with all the electrons."}, "notes": ["A Bader charge is not an oxidation state: in a salt it's usually smaller, and in an alloy it also counts how the atoms share the space.", "Our own script averages the atoms' charges, and gives any maximum of the density on a bond between two like atoms of a non-metal or metalloid to those atoms.", "The remaining notes are on the crystal's structure and ground state.", "The gap in r²SCAN is typically 20 to 30% too narrow, by our tests."], "structure": {"cell": {"a": 7.656, "b": 5.138, "c": 11.794, "beta": 113.05}, "sites": [["Li", "2e", 0, 0.2558, 0.25], ["Al", "2e", 0, 0.7561, 0.25], ["Si", "4g", 0.2891, 0.4836, 0.4981], ["Si", "4g", 0.2891, 0.0135, 0.1477], ["O", "2b", 0.5, 0.5, 0], ["O", "2f", 0.5, 0.9669, 0.25], ["O", "4g", 0.1333, 0.4657, 0.8616], ["O", "4g", 0.1348, 0.0219, 0.7075], ["O", "4g", 0.2522, 0.1927, 0.5368], ["O", "4g", 0.2688, 0.3077, 0.095]], "relaxed_in": "r²SCAN", "starting_structure": "a measured one from the Crystallography Open Database"}, "values": {"mean_charges_e": {"Li": 0.9, "Al": 2.59, "Si": 3.37, "O": -1.69}, "mean_basin_volumes_Å3": {"Li": 3.0, "Al": 3.5, "Si": 2.7, "O": 19.0}}, "ground_state": {"method": "r²SCAN", "program": "our DFT code", "energy_above_hull_meV_per_atom": 4, "magnetic_order": "none"}, "notes_on_the_results": {"notes": ["The basins leave out 3% of the cell, where the density is under 0.001 electrons per bohr³."]}, "run_times": {"this_property": ["Our DFT code, r²SCAN single point with Bader charges (32 atoms, 96 k-points): 19 s on 16 vCPUs (AMD EPYC)."]}}